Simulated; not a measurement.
{"formula": "Rb2PbMgF6", "space_group": "Fm-3m", "property": "refractive index and optical absorption", "method": {"name": "r²SCAN by independent particles, moved to HSE06's gap, without excitons, local fields, phonons or spin–orbit coupling", "program": "our DFT code", "known_error": "In our tests on 54 crystals with direct gaps over 1.2 eV, it missed the refractive index measured below the gap by 3% on average, while Abbe numbers were about a quarter too high, and absorption near the edge was often only half the measured."}, "notes": ["The onsets share the error of HSE06's gap. In our tests on ten halides of Tl or Pb, HSE06 without spin–orbit coupling missed the measured gap by 0.3 eV on average, either way.", "In our tests on five halides of Tl or Pb, HSE06's gap with the coupling was 0.4 to 1.0 eV narrower than the measured one.", "The remaining notes are on the crystal's structure and ground state.", "Without spin–orbit coupling, the gap in r²SCAN of a halide of Tl or Pb is typically about 10% too narrow.", "With spin–orbit coupling a gap in r²SCAN is usually too narrow, so it needn't be nearer the real one than the gap without."], "caution": "Some of these results are doubtful; see the notes after them.", "values": {"refractive_index_at_long_wavelengths": 1.56, "electronic_permittivity": 2.42, "refractive_index_at_589_nm": 1.57, "abbe_number": 51, "onset_of_direct_absorption_at_1_per_μm_eV": 6.74, "onset_above_band_gap_eV": 0.15, "onset_of_direct_absorption_at_10_per_μm_eV": 6.77, "direct_absorption_at_589_nm_per_μm": 0, "efficiency_of_an_ideal_solar_cell_0.5_μm_thick_by_direct_absorption_percent": 0.0}, "structure": {"cell": {"a": 8.801}, "sites": [["Rb", "8c", 0.25, 0.25, 0.25], ["Pb", "4a", 0, 0, 0], ["Mg", "4b", 0.5, 0.5, 0.5], ["F", "24e", 0.2739, 0, 0]], "relaxed_in": "r²SCAN", "starting_structure": "a calculated one from the Alexandria database"}, "ground_state": {"method": "r²SCAN", "program": "our DFT code", "energy_above_hull_meV_per_atom": 19, "magnetic_order": "none"}, "repeats": [{"of": "an absorption spectrum", "report": ["Optical spectrum by independent particles, in VASP with r²SCAN, on the structure that r²SCAN relaxed in our DFT code, without excitons, local fields, phonons or spin–orbit coupling. It takes from our DFT code what the highest bands add to ε₁. VASP's own direct gap at our DFT code's k-point is 5.90 eV, against 5.89 in our DFT code. VASP's spectrum is moved to the first run's gaps in HSE06, which weren't repeated here.", "It gives: Kane energy of the transition across the least direct gap, 2.09 eV; photon energy at which absorption reaches 1 per μm, 6.74 eV; height of the onset of absorption above the band gap, 0.15 eV; absorption coefficient at 589 nm, 0.00 per μm; spread of the onset of absorption between polarisations, 0.00 eV; refractive index at 589 nm, 1.58; birefringence at 589 nm, 0.000; electronic permittivity by independent particles, 2.44; Abbe number, 50.9; long-wave birefringence by independent particles, 0.000; limiting solar efficiency of a film 500 nm thick, 0.0%."]}], "notes_on_the_results": {"notes": ["Every transition is moved up by 0.85 eV, which makes the least direct gap 6.74 eV, as in HSE06. The band gap in HSE06 is 6.58 eV, and without phonons nothing is absorbed between the two.", "The transition across r²SCAN's least direct gap, at L, is allowed: its Kane energy 2|p|²/m is 2.10 eV, as a mean over polarisations.", "Up to 14 eV, the mean ε₂, smoothed by 0.1 eV, has 5 peaks, of which the lowest in energy and the most prominent are 3.6 at 7.0 eV, 4.7 at 7.5 eV, 2.2 at 8.7 eV and 2.1 at 9.6 eV.", "Spin–orbit coupling, which is left out, narrows the least direct gap by 0.63 eV, and may move the onsets by as much."]}, "run_times": {"this_property": ["Our DFT code, HSE06 single point with band energies (10 atoms, 3×3×3 k-mesh, bands at 4 k-points): 9 s on 16 vCPUs (Intel Xeon).", "Our DFT code, r²SCAN single point with independent-particle optics (10 atoms, 5×5×5 k-mesh, 80 bands, k·p interpolation between the k-points): 25 s on 4 vCPUs (Intel Xeon).", "Our DFT code, r²SCAN single point with independent-particle optics (10 atoms, 5×5×5 k-mesh, 1 k-point for the optics, 24 empty bands): 9 s on 4 vCPUs (Intel Xeon).", "Together these used 4.7 vCPU-minutes."]}}